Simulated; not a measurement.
{"formula": "PrPO4", "space_group": "P2_1/c", "property": "large polarons", "method": {"name": "r²SCAN, by Fröhlich's model and Feynman's solution of it, from the band masses, the Born charges and the vibrations at Γ", "program": "our DFT code", "known_error": "In our tests on six simple semiconductors and halides, the electrons' coupling lay within 20% of the value that follows from measurements in five (listed by Devreese, arXiv:cond-mat/0004497) and was half of it in CuCl (whose measured phonon we took from memory), and holes, edges of d or f bands and compounds of Pb, Bi or Po weren't tested; none of those tests used our PAW files with 4f in the core."}, "notes": ["With 4f held in the core, the band edges are those of the other electrons, and the real crystal may have a 4f level between them.", "Masses are in electron masses, at the polar phonons' energy from each band edge, and α is the Fröhlich coupling. The model leaves out short-range forces, which can trap a carrier whatever its α.", "Here k is in the reciprocal vectors of the cell that is given.", "The remaining notes are on the crystal's structure and ground state.", "Pr is calculated as trivalent, with its 4f electrons held in the core, so their moment and levels are left out. Its PAW file is pslibrary's, regenerated with an added f projector that was set by agreement with VASP.", "Pr's filled 4f level can really lie above the anions' bands, and narrow the gap greatly.", "The gap in r²SCAN is usually too narrow, unless a real 4f level lies inside it."], "caution": "The crystal's structure or ground state is in some doubt; see the notes after the results.", "values": {"electron_frohlich_coupling": null, "electron_polaron_binding_meV": null, "electron_polaron_mass_m_e": null, "hole_frohlich_coupling": 6.46, "hole_polaron_binding_meV": null, "hole_polaron_mass_m_e": null, "mean_longitudinal_polar_phonon_meV": 58}, "structure": {"cell": {"a": 6.453, "b": 7.034, "c": 8.215, "beta": 126.29}, "sites": [["Pr", "4e", 0.1823, 0.1583, 0.282], ["P", "4e", 0.3091, 0.6627, 0.1965], ["O", "4e", 0.1179, 0.6684, 0.6191], ["O", "4e", 0.1931, 0.5062, 0.2506], ["O", "4e", 0.3335, 0.6056, 0.0275], ["O", "4e", 0.4153, 0.2129, 0.1262]], "relaxed_in": "r²SCAN", "starting_structure": "a measured one from the Crystallography Open Database"}, "ground_state": {"method": "r²SCAN", "program": "our DFT code", "energy_above_hull_meV_per_atom": 0, "magnetic_order_without_4f_moments": "none"}, "notes_on_the_results": {"notes": ["ε∞ is 3.30 and ε₀ is 10.7, and 1/ε∞ − 1/ε₀, as a mean over directions, is 0.209. The longitudinal polar modes that screen most lie between 32 and 142 meV. One mean stands for them only roughly.", "Electrons, at Γ: the conductivity mass is 1.5, and α uses ⟨√m⟩² = 1.4. Summed over the polar modes, α is 4.04, and with a mean phonon of 57 meV the length √(ħ/2mω) is 6.8 Å. The polaron is bound by 246 meV, and its mass is 4.6. With the band's anisotropy, the coupling adds to the polaron's mass, to first order, as α = 4.68 would in a round band. By direction and band, the masses run from about 0.68 to 2.5 or more, so one mass stands for them only roughly. None of these numbers for the electrons counts as a value, since in r²SCAN another valley at a point near k = (0, 0.42, 0), or a flat stretch of the band, lies within 0.05 eV of their edge, and the model leaves that out.", "Holes, at the zone-boundary point k = (0.5, 0, 0): the conductivity mass is 3.9, and α uses ⟨√m⟩² = 3.7. Summed over the polar modes, α is 6.46, and with a mean phonon of 57 meV the length √(ħ/2mω) is 4.3 Å. The polaron is bound by 422 meV, and its mass is 52. With the band's anisotropy, the coupling adds to the polaron's mass, to first order, as α = 7.96 would in a round band. By direction and band, the masses run from about 1.5 to 11 or more, so one mass stands for them only roughly. The polaron's binding and mass count as no value, since so strongly coupled a carrier may well trap itself and hop, which a large polaron's model doesn't describe. Another valley at Γ, 0.06 eV further from the gap, is left out.", "Each band within 0.12 eV of an edge is calculated out to 0.4 Å⁻¹ from it, and interpolated smoothly between the calculated directions. The conductivity mass is from the carriers' mean squared speed in those bands, by Boltzmann's weights. Their kT is set to two fifths of the phonons' energy, so that a parabolic band's current would be carried at that energy.", "For the coupling and the range of masses, a band is taken as a parabola in each direction, which understates α and the polaron's mass where it flattens further out. Where it doesn't reach the phonons' energy, the parabola is fitted where it comes nearest to that, and is rough. In the coupling, a split-off band counts by its Boltzmann factor at 300 K, or is left out if it's over 0.04 eV away and flat in some direction. A polaron's mass is the conductivity mass times the factor that Feynman's whole solution gives for the ellipsoid that best fits its band.", "The remaining notes are on the crystal's structure and ground state.", "Only estimates put some other structures of this formula higher, so one may still be lower. They rest partly on a stored DFT result in VASP's r²SCAN, shifted by a fit to the scale of our DFT code's r²SCAN, and partly on a structure that a learned potential relaxed, and DFT didn't."]}, "run_times": {"this_property": ["Our DFT code, r²SCAN DFPT Γ-point phonons, permittivity and Born charges with their ground state (24 atoms, 36 k-points): 7.9 min on 16 vCPUs (AMD EPYC).", "Our DFT code, r²SCAN single point with band energies, 5 runs (24 atoms, 36 k-points): from 7 s (bands at 19 k-points) to 14 s (bands at 105 k-points) on 16 vCPUs (AMD EPYC), summing to 50 s.", "Our DFT code, r²SCAN single point with band energies, 3 runs (24 atoms, 36 k-points): from 9 s to 12 s (both of those: bands at 5 k-points) on 4 vCPUs (AMD EPYC), summing to 32 s.", "Together these used 2.4 vCPU-hours."]}}